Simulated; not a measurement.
{"property": "capture of carriers at a defect's level", "host": "α-Al₂O₃", "formula": "Al2O3", "space_group": "R-3c", "defect": "an interstitial Au", "symbol": "Au_i", "level": "(+1/0)", "method": "Every value is calculated by DFT, and not measured, in our plane-wave PAW DFT code. Each is under its method's name: the screened hybrid HSE06; DD-r²SCAN, which is r²SCAN with a share of 1/ε∞ = 0.322 of unscreened exact exchange; the middle-range hybrid HISS; or plain r²SCAN, whose gap is too narrow. The cell has 190 sites, on r²SCAN's lattice, with one mean-value k-point and smooth cutoffs centred on 510 eV (HSE06 and HISS) and 540 eV (DD-r²SCAN and r²SCAN). Each charge's start came from a search of many sites, shapes and spins in r²SCAN and HSE06. HSE06 relaxed those starts. To find two states that a downhill path joins, one charge's structure is then given the other charge and relaxed. Each method relaxed both states at those spins, and followed each along the line through the minima, with closed shells kept unpolarised. Lower electronic states were searched for at both minima's structures, and not at the other points. The points take a looser SCF tolerance than the default, which moved a test's energy by under 0.2 meV. Where the carrier leaves its orbital on the defect, the difference of the two curves is extended as a straight line. Levels have Kumagai and Oba's correction (Phys. Rev. B 89, 195205), and count from that method's own band edges. The ions beyond the cell are added, as a second vibration that a point charge displaces, to the relaxation energies, Huang–Rhys factors, light, barriers and cross-sections. Cross-sections follow Alkauskas, Yan and Van de Walle (Phys. Rev. B 90, 075202), on each method's anharmonic curves. All take HSE06's electron–phonon coupling with the bands within 26 meV of the edge, uncorrected for the cell's charge, and a point charge's Sommerfeld factor at HSE06's harmonic mean mass. That analysis is by our own code. There is no spin–orbit coupling, dispersion term, vibrational entropy or narrowing of the gap by vibrations.", "lab_check": {"result": "This kind missed most of the marks that were set before it was compared with measurements. Only its levels passed. The figures are HSE06's, mostly for Si, Ge and GaN, and no gate oxide or silicon nitride was checked.", "levels": "Passed in HSE06 and DD-r²SCAN, and missed in the other two. 55 of 57 were found, and missed by 0.13 eV on average (10% of the gap), and by up to 0.67. DD-r²SCAN's missed by 0.13, HISS's by 0.18 and r²SCAN's by 0.28. Differences within a host missed by 0.14 eV, which is 90% of their mean size, though those over 0.2 eV had the right sign in 93% of pairs. The only three in oxides (Ga₂O₃ and ZnO) were all about 0.4 eV too shallow (34 to 71% of their depth). HSE06's gaps of GaN and AlN are 8% too narrow, and the other hybrids' 5 to 16% too wide. Oxides' gaps may be further off.", "relaxation_energies": "Missed. 20 were too large by 0.17 eV on average (53% of the measured mean), as an offset and not a factor, and the other hybrids' were larger still. In GaN about 0.07 eV of that comes from how the measured ones are defined. Changes within a host were good to 28%, and those over 0.1 eV had the right sign in 96% of pairs. Ten phonon energies were 37% too low, largely as they leave out the ions beyond the cell.", "light": "Missed. All 16 energies were too low, by 0.45 eV on average (17%; DD-r²SCAN's missed by 12% and HISS's by 11%) and by up to 1.3 in ZnO, though changes over 0.2 eV within a host all had the right sign. Ten widths in GaN were within 11% on average, but their order was unreliable.", "cross_sections": "Missed badly. 30 of 44 got a value. The 16 that release under three times their relaxation energy were off by a median factor of 10, and by up to 10⁵. The other 14 were off by a median factor of about 6,000, and by up to 10¹⁰ or more, nearly all too low, as were all 7 at attractive centres.", "barriers": "Missed. The cross-sections' own had a value for only 11, which missed by 0.02 eV on average, or as much as their size. Of the 16 classical barriers on the curves, 8 were under 0.1 eV, and the rest were 0.12 to 2.3 eV. So a high barrier or a small cross-section here doesn't show that the real capture is slow."}, "known_error": "A random sample, of 69 levels of 25 defects, was repeated in HSE06 in a cell about twice as large, at one k-point. In gaps over 2 eV the levels moved by 0.3% of the gap on average, the relaxation energies by 1.5% of their mean and the barriers by 5% of theirs. In narrower gaps those were 1.3%, 7% and 27%, the last mostly in a few cases. Cross-sections typically moved under twofold, but at worst by over 10⁵ (in Ge). By the later, fuller set of those repeats, about one in nine distances between the minima, and one in seven Huang–Rhys factors, moved by 10% or more. Searching 26 crossings in all coordinates changed their barriers by about 20% of their mean, and lowered 5 by over 0.1 eV. In a small cell, VASP's HSE06 repeated 172 sums of the two relaxation energies to 0.3% of their mean in the wider gaps, and to 0.5% in the narrower. In one more it ended in another electronic state, and was 55% higher. A barrier that rests on an extended curve is rough. Searching 47 defects again, with three times the random moves, found a state that was over 0.1 eV lower at 5 of their 154 stable charges (3%), all in oxides.", "definitions": "Q is the mass-weighted distance along the straight line from the higher charge's minimum (x = 0) to the lower's (x = 1). A charge's relaxation energy is its energy at the other's structure above its own minimum. Its phonon energy is from the cell's curvature along Q about that minimum, and its Huang–Rhys factor counts the phonons in its relaxation. A barrier on the curves is the least classical energy at which the two states meet, with the carrier at its band's edge. Tunnelling or a crossing off the line can make a real activation energy far lower, and a repulsive centre's field adds to it. Marcus's is (released − λ)²/4λ, for the mean relaxation energy λ, where the two are within twofold. A capture is inverted if it releases more than the final charge's relaxation energy. Light's energies are vertical ones, between the level and that band's edge. They're given where they lie in the gap and both charges keep the carrier on the defect, and don't show that it glows. A width is at half height, for a Gaussian. It takes one vibration along the line for all those in the cell, and so is narrower than they would give wherever soft and stiff ones both take part. A cross-section is for direct capture by many phonons alone, into one final structure, and is the coefficient over √(3kT/m), with the density-of-states mass. It leaves out capture through excited or hydrogen-like states, other vibrations, Auger capture and light, so a real one can be far larger. The carrier is taken to be in its band, though many oxides trap holes by themselves. A host's atom between the sites, with an empty site beside it, has sometimes just swung aside by about 1 Å, with its bonds whole. A small v is a vacancy.", "notes_with_values_in_HSE06_unless_they_name_another_method": ["Some of these results are doubtful; see the notes after them."], "band_gap_eV": {"HSE06": 8.11, "DD-r²SCAN": 10.15, "HISS": 9.45, "r²SCAN": 7.15}, "level_above_valence_band_eV": {"HSE06": 5.58, "DD-r²SCAN": 6.75, "HISS": 6.46, "r²SCAN": 4.61}, "distance_between_the_minima_u½Å": {"HSE06": 3.41, "DD-r²SCAN": 3.8, "HISS": 3.69, "r²SCAN": 3.5}, "longest_move_of_an_atom_Å": {"HSE06": 0.21, "DD-r²SCAN": 0.23, "HISS": 0.22, "r²SCAN": 0.21}, "part_of_each_relaxation_energy_from_ions_beyond_the_cell_eV": 0.39, "states": [{"charge": 1, "net_spin_μB": 0, "structure_in_HSE06": "One Au lies between the sites, with 6 O at 2.04 to 2.48 Å and 4 Al at 2.22 to 2.60 Å. Of the host's other atoms, these have drawn apart: O–Al from 1.86 to 2.62 Å.", "relaxation_energy_eV": {"HSE06": 1.34, "DD-r²SCAN": 1.46, "HISS": 1.48, "r²SCAN": 1.3}, "phonon_energy_meV": {"HSE06": 26, "DD-r²SCAN": 24, "HISS": 25, "r²SCAN": 24}, "Huang_Rhys_factor": {"HSE06": 40.0, "DD-r²SCAN": 48.0, "HISS": 47.0, "r²SCAN": 41.0}}, {"charge": 0, "net_spin_μB": 1, "structure_in_HSE06": "One Au lies between the sites, with 7 O at 2.13 to 2.68 Å and 4 Al at 2.28 to 2.41 Å. Of the host's other atoms, these have drawn apart: Al–O from 1.97 to 2.65 Å, Al–O from 1.97 to 2.66 Å and O–Al from 1.86 to 2.51 Å.", "relaxation_energy_eV": {"HSE06": 1.42, "DD-r²SCAN": 1.6, "HISS": 1.6, "r²SCAN": 1.41}, "phonon_energy_meV": {"HSE06": 28, "DD-r²SCAN": 28, "HISS": 29, "r²SCAN": 28}, "Huang_Rhys_factor": {"HSE06": 40.0, "DD-r²SCAN": 47.0, "HISS": 46.0, "r²SCAN": 40.0}}], "electron_capture": {"reaction": "Au_i(+1) + e⁻ → Au_i(0)", "centre": "attractive", "energy_released_eV": {"HSE06": 2.53, "DD-r²SCAN": 3.4, "HISS": 2.98, "r²SCAN": 2.54}, "barrier_rests_on_an_extended_curve_in": "HSE06, DD-r²SCAN, HISS and r²SCAN", "Marcus's_barrier_eV": {"HSE06": 0.24, "DD-r²SCAN": 0.57, "HISS": 0.34, "r²SCAN": 0.26}, "emitted_light_eV": {"HSE06": 1.11, "DD-r²SCAN": 1.8, "HISS": 1.38, "r²SCAN": 1.13}, "its_width_at_0_K_eV": {"HSE06": 0.62, "DD-r²SCAN": 0.63, "HISS": 0.64, "r²SCAN": 0.61}, "absorbed_light_that_frees_the_carrier_eV": {"HSE06": 3.87, "DD-r²SCAN": 4.86, "HISS": 4.46, "r²SCAN": 3.84}, "doubts_on_the_cross_section": "An attractive centre often captures much faster through its hydrogen-like states.", "direct_multiphonon_cross_section_at_300_K_cm²": {"HSE06": 7e-15, "DD-r²SCAN": 9.7e-18, "HISS": 1e-15, "r²SCAN": 6.5e-15}, "its_range_among_the_hybrids_in_decades": 2.9, "in_HSE06": {"coupling_eV_per_u½Å": 0.1, "coupling_taken_at": "Au_i(0)", "Sommerfeld_factor_at_300_K": 10.0, "coefficient_at_300_K_cm³_per_s": 1.3e-07, "cross_section_cm²": {"150 K": 5.2e-15, "450 K": 1.2e-14}, "its_activation_energy_near_300_K_eV": 0.03}}, "hole_capture": {"reaction": "Au_i(0) + h⁺ → Au_i(+1)", "centre": "neutral", "energy_released_eV": {"HSE06": 5.58, "DD-r²SCAN": 6.75, "HISS": 6.46, "r²SCAN": 4.61}, "barrier_on_the_curves_eV": {"HSE06": "over 2.5", "DD-r²SCAN": "over 2.5", "HISS": "over 2.5", "r²SCAN": "over 2.5"}, "Marcus's_barrier_eV": {"HSE06": "over 2.5", "DD-r²SCAN": "over 2.5", "HISS": "over 2.5", "r²SCAN": 1.95}, "emitted_light_eV": {"HSE06": 4.24, "DD-r²SCAN": 5.29, "HISS": 4.98, "r²SCAN": 3.31}, "its_width_at_0_K_eV": {"HSE06": 0.61, "DD-r²SCAN": 0.61, "HISS": 0.62, "r²SCAN": 0.59}, "absorbed_light_that_frees_the_carrier_eV": {"HSE06": 7.0, "DD-r²SCAN": 8.35, "HISS": 8.06, "r²SCAN": 6.02}, "doubts_on_the_cross_section": "In HSE06 the capture releases over three times its relaxation energy, where one vibration gives far too little, and other routes usually take over.", "direct_multiphonon_cross_section_at_300_K_cm²": {"HSE06": "under 1e-24", "DD-r²SCAN": "under 1e-24", "HISS": "under 1e-24", "r²SCAN": "under 1e-24"}, "in_HSE06": {"coupling_eV_per_u½Å": 0.0064, "coupling_taken_at": "Au_i(+1)", "Sommerfeld_factor_at_300_K": 1.0}}, "agreement_between_methods": {"the_level_lies": {"in the gap's upper half": "HSE06, DD-r²SCAN, HISS and r²SCAN"}, "the_lower_barrier_on_the_curves_is": {"the electron's": "HSE06, DD-r²SCAN, HISS and r²SCAN"}, "the_electron's_capture_is": {"inverted": "HSE06, DD-r²SCAN, HISS and r²SCAN"}, "the_hole's_capture_is": {"inverted": "HSE06, DD-r²SCAN, HISS and r²SCAN"}, "range_of_λ_among_the_hybrids_as_percent_of_its_mean": 11}, "atoms_in_HSE06": {"orbital_that_takes_the_carrier": "By Löwdin's projections at x = 0.5 and one k-point, which can make like atoms differ, it has 27% on Au1 (mostly s), 11% on O2 (mostly p), 11% on O1 (mostly p), 9% on O3 (mostly p) and 6% on Al1 (mostly p), and 2% on the half of the atoms that is furthest from the defect.", "bonds_and_near_distances_that_change_most_Å_from_+1_to_0": ["O5–Au1 2.480 → 2.641", "O1–Au1 2.036 → 2.185", "O2–Au1 2.111 → 2.232", "O4–Au1 2.390 → 2.492", "Al2–O6 2.000 → 2.097", "Al1–O2 2.041 → 1.952"], "columns": "atom | place at x = 0, in Å from the defect's middle | move to x = 1, in Å | moments at x = 0 and 1, in μB | Bader charges likewise", "nearest_atoms": ["Au1 | 0.00 0.00 0.00 | -0.01 0.17 0.12 | 0.00 0.26 | 0.14 -0.45", "O1 | 1.75 -0.52 -0.90 | -0.01 -0.04 -0.07 | 0.00 0.12 | -1.52 -1.59", "O2 | -1.38 1.13 -1.13 | -0.09 -0.03 -0.16 | 0.00 0.14 | -1.54 -1.58", "O3 | 0.49 1.20 1.69 | -0.04 0.10 0.17 | 0.00 0.12 | -1.57 -1.54", "Al1 | -0.58 -0.49 -2.08 | 0.04 0.02 0.08 | 0.00 0.04 | 2.55 2.54", "O4 | 0.44 -1.91 1.37 | -0.01 -0.04 -0.02 | 0.00 0.03 | -1.67 -1.69", "O5 | -1.34 -1.86 -0.94 | 0.01 0.00 0.01 | 0.00 0.03 | -1.68 -1.71", "Al2 | -0.32 2.51 0.59 | 0.00 -0.01 0.04 | 0.00 0.04 | 2.58 2.56", "O6 | 1.11 2.33 -0.80 | 0.04 0.05 -0.06 | 0.00 0.03 | -1.71 -1.71"]}, "curves_in_HSE06": {"columns": "x | Q in u½Å | the cell's energy in eV above its own minimum, of Au_i(+1) | of Au_i(0). Brackets mark a point that the curve leaves out, as one charge's electrons are changing their state there or before it, and a dash one that wasn't obtained.", "points": ["-1.71 | -5.83 | 2.599 | –", "-1.25 | -4.26 | 1.399 | (3.851)", "-0.81 | -2.78 | 0.598 | (2.829)", "-0.39 | -1.33 | 0.138 | 1.851", "0.00 | 0.00 | 0.000 | 1.028", "0.25 | 0.85 | 0.057 | 0.596", "0.50 | 1.70 | 0.232 | 0.272", "0.75 | 2.56 | 0.527 | 0.069", "1.00 | 3.41 | 0.946 | 0.000", "1.36 | 4.63 | 1.764 | 0.147", "1.72 | 5.86 | 2.870 | 0.606", "2.09 | 7.12 | 4.286 | 1.404", "2.47 | 8.43 | 6.081 | 2.605"]}, "host_crystal": {"primitive_cell_Å": ["-4.7596 0.0000 0.0000", "2.3798 -4.1219 0.0000", "-2.3798 1.3740 4.3321"], "supercell_matrix": [[-2, -3, -1], [0, 2, -1], [3, 0, -1]], "nearest_image_Å": 12.7, "means_over_directions_in_r²SCAN": {"optical_permittivity": 3.1, "static_permittivity": 10.1, "mean_longitudinal_optical_phonon_meV": 108}, "masses_of_one_band_and_valley_in_HSE06": {"electron": {"density_of_states": 0.38, "harmonic_mean": 0.38}, "hole": {"density_of_states": 2.1, "harmonic_mean": 0.9}}}, "notes_on_the_results": {"notes_with_values_in_HSE06_unless_they_name_another_method": ["This Au_i(+1) lies 0.49 eV above the lowest that was found at that charge, and so is metastable. The level between the two charges' lowest states is at 6.07 eV from the valence band's edge.", "Au_i(0) is never the lowest charge (a negative U), by at least 0.32 eV: +1 and -1 are equal at 5.75 eV from the valence band's edge."]}, "run_times": ["HSE06 relaxation and search for lower electronic states in our DFT code, 4 runs (191 atoms): 19 to 29 s each on one H100.", "HSE06 in our DFT code: both charges' relaxations, the points of both curves, and the searches for lower electronic states (191 atoms): 138 s on one H100.", "HSE06 relaxation of the perfect supercell, and band edges in the primitive cell, in our DFT code (190 atoms): 22 s on one H200.", "HSE06 electron–phonon couplings with the band edges in our DFT code (191 atoms): 112 s on one H100.", "DD-r²SCAN in our DFT code: both charges' relaxations, the points of both curves, and the searches for lower electronic states (191 atoms): 183 s on one H100.", "DD-r²SCAN relaxation of the perfect supercell, and band edges in the primitive cell, in our DFT code (190 atoms): 14 s on one H200.", "HISS in our DFT code: both charges' relaxations, the points of both curves, and the searches for lower electronic states (191 atoms): 194 s on one H100.", "HISS relaxation of the perfect supercell, and band edges in the primitive cell, in our DFT code (190 atoms): 28 s on one H200.", "r²SCAN in our DFT code: both charges' relaxations, the points of both curves, and the searches for lower electronic states (191 atoms): 827 s on 32 vCPUs (Intel Xeon).", "r²SCAN relaxation of the perfect supercell, and band edges in the primitive cell, in our DFT code (190 atoms): 12 s on 32 vCPUs (AMD EPYC)."]}